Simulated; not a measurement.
{"formula": "Cu2ZnSnS4", "space_group": "Pmn2_1", "property": "point defect", "of": {"defect": "Li on Zn's site"}, "method": {"name": "r²SCAN supercell at one k-point, searched from several starting structures in PBEsol, corrected for its size, and set against HSE06's band edges", "program": "VASP 6.6.1, with our DFT code for the band edges and the permittivity, and pydefect 0.10.1 for the correction", "known_error": "Twenty-four acceptors' levels were 0.26 eV from measured ones on average, and mostly too deep; formation energies were 0.5 eV off for Schottky and Frenkel pairs, nearly all in halides, and a like calculation of neutral oxygen vacancies was 0.8 eV off."}, "notes": ["Only the nearest neighbours are listed, so longer bonds may be left out.", "The remaining notes are on the crystal's structure and ground state.", "A real form can lie above another if it is made at high pressure or temperature. DFT can also misrank two forms, as r²SCAN puts rutile above anatase, and hcp Co above bcc.", "r²SCAN puts Cu's and Ag's filled d levels too high, so such a compound's gap is typically 0.6 to 1.1 eV too narrow, and can close."], "caution": "Some of these results are doubtful; see the notes after them.", "structure": {"cell": {"a": 7.607, "b": 6.615, "c": 6.304}, "sites": [["Cu", "4b", 0.2508, 0.1683, 0], ["Zn", "2a", 0, 0.3341, 0.4953], ["Sn", "2a", 0, 0.664, 0.9957], ["S", "2a", 0, 0.3177, 0.867], ["S", "2a", 0, 0.671, 0.383], ["S", "4b", 0.2432, 0.1554, 0.3628]], "relaxed_in": "r²SCAN", "starting_structure": "a calculated one from the Materials Project"}, "values": {"host_band_gap_eV": 1.22, "stable_charges": [0, -1], "transition_levels": [{"charges": "0/-1", "above_valence_band_eV": 0.07, "below_conduction_band_eV": 1.15, "kind": "shallow acceptor"}], "formation_energy_with_fermi_level_at_valence_band_top_eV": {"0": 0.73, "-1": 0.8}, "formation_energy_with_fermi_level_in_mid_gap_eV": 0.19, "growth_for_these_energies": {"favours_the_defect": "most", "chemical_potentials_from_elements_at_0_K_eV": {"Li": -1.91, "Zn": -1.13}, "in_equilibrium_with": ["the phases into which the crystal would decompose, in its place", "solid Cu₃SnS₄ from Alexandria", "solid Li₂ZnSnS₄ from the Materials Project"]}}, "ground_state": {"method": "r²SCAN", "program": "our DFT code", "energy_above_hull_meV_per_atom": 10, "magnetic_order": "none"}, "notes_on_the_results": {"notes": ["Charges from +1 to −1 were calculated, in a supercell of 64 atoms whose images lie 11.9 Å apart. There, at one mean-value k-point, away from Γ, VASP relaxed six defect structures with PBEsol, and then, with r²SCAN, the best at each charge that the defect held. A relaxation stops, often at its first step in the second functional, once it is predicted to gain under 4 meV more in the first or 8 meV in the second, and that gain is counted. One that runs out of steps may have up to 50 meV left. The size correction (after Kumagai and Oba) uses a static permittivity of 9.9 to 11.2 by axis, from our DFT code's perturbation theory with r²SCAN. That functional gives this crystal a direct gap of only 0.39 eV, so the permittivity is a rough one, from a coarse k-mesh that avoids the points of high symmetry.", "Aligned by the mean electrostatic potential, HSE06's valence-band top lies 0.68 eV below r²SCAN's, and its conduction-band bottom 0.13 eV above r²SCAN's, whose gap is 0.41 eV with the supercell's settings. These values leave out spin–orbit coupling, which hardly changes the ground state's gap. Unless it is said below, a deep level stays put while those edges move, so its depth changes by that edge's shift.", "The level (0/−1) is shallow: no deeper state of its hole was found by a search that began in PBEsol, and a hydrogen-like model with a calculated band mass of 0.57 free-electron masses binds it by roughly 0.07 eV.", "At a charge of −1, it has 4 S at 2.40 Å, where Zn had 4 S at 2.35 Å.", "These energies put the crystal 10 meV per atom above its competing phases of other formulas, which is within the functional's error, so it is taken as level with them, which narrows the chemical potentials' range or fixes them.", "With the Fermi level less than 0.42 eV below the conduction-band bottom its energy is below zero, so it would form until it had pushed the Fermi level back.", "The remaining notes are on the crystal's structure and ground state.", "Another structure of this formula, a measured one (COD 4328658) in space group I-4, lies 8 meV per atom below the crystal."]}, "run_times": {"this_property": ["Our DFT code, r²SCAN single point (16 atoms, 36 k-points): 27 s on 4 vCPUs (Intel Xeon).", "Our DFT code, HSE06 single point (16 atoms, 54 k-points): 2.9 min on 16 vCPUs (AMD EPYC).", "Our DFT code, r²SCAN single point with band energies (16 atoms, 64 k-points, bands at 4 k-points): 48 s on 4 vCPUs (Intel Xeon).", "Our DFT code, r²SCAN DFPT permittivity and Born charges with their ground state (16 atoms, 36 k-points): 5.3 min on 16 vCPUs (AMD EPYC).", "Our DFT code, r²SCAN DFPT Γ-point phonons with their ground state (16 atoms, 36 k-points): 75 min on 16 vCPUs (AMD EPYC).", "pydefect, finite-size charge corrections, 5 runs: 2 to 3 s each on 4 vCPUs (AMD EPYC), summing to 11 s.", "Its runs, timed or not, include those on the perfect crystal, and any on an element, but not those behind its hull of competing phases."]}}